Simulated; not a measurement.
{"formula": "SiC", "crystal": "4H-SiC", "space_group": "P6_3mc", "property": "how much a point defect lowers the lattice thermal conductivity", "of": {"defect": "F between the atoms", "charge": 1, "unpaired_electrons": 0, "masses_amu": {"F": 19.0}, "1e20_per_cm3_as_percent_of_the_atoms": 0.1}, "series": ["Defects between the atoms in 4H-SiC, at a charge of +1, as scatterers of heat", "F between the atoms in 4H-SiC, at each charge, as a scatterer of heat", "F between the atoms in different crystals, at a charge of +1, as a scatterer of heat"], "method": {"programs": "VASP 6.6.1 for the forces, phono3py 4.13 for three-phonon scattering and the Boltzmann equation, FourPhonon 1.3 for four-phonon scattering, and our own scripts for the sum over the three lowest branches, isotope scattering (by Tamura's formula), relaxations, force constants and T-matrix", "steps": ["The defect's spin and starting structure were taken from a separate search of ours in VASP, among several structures. By that search's energies in r²SCAN, set against HSE06's band edges, this is its stable charge for Fermi levels from 0 to 0.99 eV above the valence-band top, in a gap of 3.14 eV.", "It was relaxed in r²SCAN in supercells of 72 and 256 sites, and from r²SCAN's structure in HSE06 and in PBEsol in 72, each at that method's own lattice constants, in a uniform background charge. Since one k-point can distort a defect in the small supercell, r²SCAN relaxed it there with 3 symmetric ones, and the force that one alone then leaves was taken out of the other two methods' relaxations. Its distances and stretching constants are given for the large supercell in r²SCAN, and for the small one in the other two.", "In each of those, force constants were calculated for the guest and its first neighbours, and for any far-moved or spin-bearing atoms and their neighbours, by moves of ±0.02 Å, with symmetry used for equivalent atoms. In r²SCAN's small supercell that was done for the nearest 17 atoms, out to about the second neighbours, and every method takes the outer ones' part from there. HSE06 and PBEsol take the change from the small supercell to the large one from r²SCAN. Further out, to about 8 Å, the change in the force constants comes from the defect's strain and the pure crystal's third-order constants.", "Each phonon's rate of scattering is the T-matrix's, which holds to all orders for one defect in an endless crystal (after Mingo and others, 2010). It's averaged over the defect's orientations, multiplied by the concentration, and added to the phonon's other rates. A rate that is given for a frequency is a weighted mean over the phonons within about 12% of it, each scaled to it as the fourth power (or within about 20% and as the square, for the pure crystal's). So near a sharp resonance it can be far from the rate at that very frequency. Mass and bonds interfere, so their separate parts don't add up to the whole. A resonance here is a frequency at which one scattering channel's phase shift rises through an odd multiple of π/2, where that channel scatters as strongly as it can. It may be sharp or very broad, and is counted only if the shift goes on by at least 0.1π before it falls back. The shifts are found with the crystal's spectrum smoothed over about 0.2% of its highest frequency, so a resonance that needs a sharper feature of that spectrum, such as a flat band's edge, isn't counted. In 200 tests on coarser grids of frequencies and wavevectors, 96% gave the same result within 3%. In the others the lowest resonance moved by up to 60%, or was found on only one grid.", "The pure crystal was relaxed in each method, at 0 K and with no thermal expansion. HSE06's was relaxed in r²SCAN with the hybrid's change in the forces and stress added, as found in a supercell of 72 atoms.", "Its harmonic force constants come from moving each atom by ±0.02 Å, in r²SCAN in a supercell of 256 atoms. HSE06's and PBEsol's are those, plus the method's own difference from r²SCAN in 72 atoms. Each supercell has one k-point, away from Γ, and a cutoff of 420 eV. The dipoles' long-range part has VASP's Born charges in PBEsol, and the electronic permittivity in r²SCAN from our DFT code. It's multiplied by 1.02 in HSE06 and 0.92 in PBEsol, as fitted to their distant force constants.", "Its third- and fourth-order constants were fitted to the forces in small, randomly shaken supercells, in r²SCAN and in PBEsol. HSE06 has no fit of its own. It takes r²SCAN's, with the third order multiplied by 1.03, the ratio of the two methods' cubic forces in one shaken supercell.", "The conductivity is the lattice's alone, with three-phonon, four-phonon and natural isotope scattering, and is a mean over directions unless one is named. Relaxation times were summed over a mesh of 3,703 wavevectors, except in the three lowest branches, which our own script summed over 6,000 distinct ones that crowd towards Γ. There the three- and four-phonon rates are interpolated, with the three-phonon ones near Γ calculated on meshes two and four times as fine. For longer waves than were calculated, both are taken to fall as the square of the frequency. What the full solution of the Boltzmann equation adds to the relaxation times' result was taken from a mesh of 1,125 wavevectors, and the tunnelling between branches was added."], "known_error": "This method missed our pass mark against measurements at 300 K. For 11 impurities that give few free carriers, r²SCAN's added thermal resistivity is typically off by a factor of 1.6, either way, where the mark was 1.5. The worst three are off by 2.5 to 3, and the conductivity itself typically by 22%. Of 21 pairs of their samples that differ clearly, 15 are in the right order. A twelfth impurity gave no result. No interstitial is in that check. It's much worse for dopants that give free carriers. For five in Si, 3C-SiC and GaN, the measured added resistivity is typically four times r²SCAN's, and can be far more, probably because the carriers' own scattering is left out. So these values aren't those of a crystal with that many free carriers. The change in the force constants is cut off beyond the nearest atoms, in every method alike. Against r²SCAN's own forces for a frozen sound wave, on ten dopants, that put the bonds' part of the scattering off by about 10% in the middle of the acoustic band, and by a typical factor of 1.5 (2.7 at worst) at the lowest frequencies tested, either way. Against published calculations of 12 defects, r²SCAN's added resistivity is within 40% for nine. For three shallow dopants it's about two to four times smaller than theirs, which we haven't explained."}, "results": {"r²SCAN": {"mean_conductivity_at_300_K_without_free_carriers_W_per_m_K": {"pure": 412, "1e17 per cm³": 411, "1e18 per cm³": 404, "1e19 per cm³": 361, "1e20 per cm³": 233, "1e21 per cm³": 98.1}, "defects_per_cm3_that_lower_it_by": {"a tenth": 7.5e+18, "half": 1.5e+20}, "with_1e20_defects_per_cm3": {"fall_at_300_K_percent": 43, "added_thermal_resistivity_at_300_K_m_K_per_kW": 1.9, "conductivity_at_300_K_with_part_of_the_scattering_W_per_m_K": {"the change of the bonds alone, as if the guest had no mass": 249}, "other_conductivities_W_per_m_K": {"across c, at 300 K": {"pure": 438, "with_defects": 245}, "along c, at 300 K": {"pure": 360, "with_defects": 210}, "at 200 K": {"pure": 898, "with_defects": 408}, "at 400 K": {"pure": 260, "with_defects": 166}, "at 600 K": {"pure": 150, "with_defects": 109}, "with boundaries that limit free paths to 20 nm, at 300 K": {"pure": 32.1, "with_defects": 27.2}, "with boundaries that limit free paths to 100 nm, at 300 K": {"pure": 93.8, "with_defects": 63.9}, "with boundaries that limit free paths to 1000 nm, at 300 K": {"pure": 233, "with_defects": 128}}, "below_which_half_of_the_heat_is_carried_by_relaxation_times_at_300_K": {"frequency_THz": {"pure": 5.1}, "free_path_nm": {"pure": 700}}, "mean_scattering_rates_of_phonons_at_300_K_per_ns": {"2 THz": {"by_the_defects": 76, "by_their_bonds_alone": 0.049, "in_the_pure_crystal": 1.9}, "3 THz": {"by_the_defects": 0.7, "by_their_bonds_alone": 0.4, "in_the_pure_crystal": 6.6}, "4 THz": {"by_the_defects": 3.3, "by_their_bonds_alone": 4.0, "in_the_pure_crystal": 6.6}, "6 THz": {"by_the_defects": 40, "by_their_bonds_alone": 62, "in_the_pure_crystal": 22}, "8 THz": {"by_the_defects": 80, "by_their_bonds_alone": 100, "in_the_pure_crystal": 30}, "12 THz": {"by_the_defects": 62, "by_their_bonds_alone": 66, "in_the_pure_crystal": 100}}}, "lowest_resonance": {"frequency_THz": 2.0}, "the_guest's_neighbours": [{"to": "1 C", "distance_Å": 1.5, "stretching_constant_eV_per_Å2": 10.0}, {"to": "1 Si", "distance_Å": 1.68, "stretching_constant_eV_per_Å2": 11.6}, {"to": "1 C", "distance_Å": 2.31, "stretching_constant_eV_per_Å2": 6.6}, {"to": "2 Si", "distance_Å": 2.43, "stretching_constant_eV_per_Å2": 3.2}], "principal_stiffnesses_against_moving_that_atom_alone_eV_per_Å2": {"F": [1.5, 5.3, 39.7]}}, "HSE06": {"mean_conductivity_at_300_K_without_free_carriers_W_per_m_K": {"pure": 454, "1e17 per cm³": 453, "1e18 per cm³": 444, "1e19 per cm³": 395, "1e20 per cm³": 251, "1e21 per cm³": 102}, "defects_per_cm3_that_lower_it_by": {"a tenth": 6.9e+18, "half": 1.4e+20}, "with_1e20_defects_per_cm3": {"fall_at_300_K_percent": 45, "added_thermal_resistivity_at_300_K_m_K_per_kW": 1.8, "conductivity_at_300_K_with_part_of_the_scattering_W_per_m_K": {"the change of the bonds alone, as if the guest had no mass": 255}, "other_conductivities_W_per_m_K": {"across c, at 300 K": {"pure": 482, "with_defects": 264}, "along c, at 300 K": {"pure": 396, "with_defects": 227}, "at 200 K": {"pure": 973, "with_defects": 433}, "at 400 K": {"pure": 287, "with_defects": 180}, "at 600 K": {"pure": 165, "with_defects": 118}, "with boundaries that limit free paths to 20 nm, at 300 K": {"pure": 33.0, "with_defects": 27.9}, "with boundaries that limit free paths to 100 nm, at 300 K": {"pure": 98.2, "with_defects": 66.6}, "with boundaries that limit free paths to 1000 nm, at 300 K": {"pure": 251, "with_defects": 135}}, "below_which_half_of_the_heat_is_carried_by_relaxation_times_at_300_K": {"frequency_THz": {"pure": 5.1}, "free_path_nm": {"pure": 820}}, "mean_scattering_rates_of_phonons_at_300_K_per_ns": {"2 THz": {"by_the_defects": 0.68, "by_their_bonds_alone": 0.056, "in_the_pure_crystal": 1.8}, "3 THz": {"by_the_defects": 0.63, "by_their_bonds_alone": 0.63, "in_the_pure_crystal": 6.0}, "4 THz": {"by_the_defects": 3.5, "by_their_bonds_alone": 21, "in_the_pure_crystal": 5.9}, "6 THz": {"by_the_defects": 36, "by_their_bonds_alone": 37, "in_the_pure_crystal": 20}, "8 THz": {"by_the_defects": 78, "by_their_bonds_alone": 100, "in_the_pure_crystal": 30}, "12 THz": {"by_the_defects": 64, "by_their_bonds_alone": 66, "in_the_pure_crystal": 91}}}, "lowest_resonance": {"frequency_THz": 1.7}, "the_guest's_neighbours": [{"to": "1 C", "distance_Å": 1.46, "stretching_constant_eV_per_Å2": 14.1}, {"to": "1 Si", "distance_Å": 1.69, "stretching_constant_eV_per_Å2": 10.9}, {"to": "1 C", "distance_Å": 2.3, "stretching_constant_eV_per_Å2": 6.7}, {"to": "2 Si", "distance_Å": 2.41, "stretching_constant_eV_per_Å2": 3.1}], "principal_stiffnesses_against_moving_that_atom_alone_eV_per_Å2": {"F": [1.4, 5.3, 42.7]}}, "PBEsol": {"mean_conductivity_at_300_K_without_free_carriers_W_per_m_K": {"pure": 415, "1e17 per cm³": 414, "1e18 per cm³": 408, "1e19 per cm³": 366, "1e20 per cm³": 235, "1e21 per cm³": 96.5}, "defects_per_cm3_that_lower_it_by": {"a tenth": 8.1e+18, "half": 1.5e+20}, "with_1e20_defects_per_cm3": {"fall_at_300_K_percent": 43, "added_thermal_resistivity_at_300_K_m_K_per_kW": 1.9, "conductivity_at_300_K_with_part_of_the_scattering_W_per_m_K": {"the change of the bonds alone, as if the guest had no mass": 251}, "other_conductivities_W_per_m_K": {"across c, at 300 K": {"pure": 440, "with_defects": 245}, "along c, at 300 K": {"pure": 363, "with_defects": 214}, "at 200 K": {"pure": 888, "with_defects": 398}, "at 400 K": {"pure": 262, "with_defects": 168}, "at 600 K": {"pure": 151, "with_defects": 110}, "with boundaries that limit free paths to 20 nm, at 300 K": {"pure": 31.6, "with_defects": 26.6}, "with boundaries that limit free paths to 100 nm, at 300 K": {"pure": 92.0, "with_defects": 62.0}, "with boundaries that limit free paths to 1000 nm, at 300 K": {"pure": 230, "with_defects": 126}}, "below_which_half_of_the_heat_is_carried_by_relaxation_times_at_300_K": {"frequency_THz": {"pure": 4.9}, "free_path_nm": {"pure": 850}}, "mean_scattering_rates_of_phonons_at_300_K_per_ns": {"2 THz": {"by_the_defects": 58, "by_their_bonds_alone": 0.048, "in_the_pure_crystal": 2.2}, "3 THz": {"by_the_defects": 0.88, "by_their_bonds_alone": 0.41, "in_the_pure_crystal": 6.0}, "4 THz": {"by_the_defects": 3.2, "by_their_bonds_alone": 3.7, "in_the_pure_crystal": 5.8}, "6 THz": {"by_the_defects": 58, "by_their_bonds_alone": 73, "in_the_pure_crystal": 23}, "8 THz": {"by_the_defects": 78, "by_their_bonds_alone": 91, "in_the_pure_crystal": 35}, "12 THz": {"by_the_defects": 56, "by_their_bonds_alone": 58, "in_the_pure_crystal": 100}}}, "lowest_resonance": {"frequency_THz": 2.1}, "the_guest's_neighbours": [{"to": "1 C", "distance_Å": 1.49, "stretching_constant_eV_per_Å2": 11.1}, {"to": "1 Si", "distance_Å": 1.71, "stretching_constant_eV_per_Å2": 9.5}, {"to": "1 C", "distance_Å": 2.28, "stretching_constant_eV_per_Å2": 6.2}, {"to": "2 Si", "distance_Å": 2.41, "stretching_constant_eV_per_Å2": 3.2}], "principal_stiffnesses_against_moving_that_atom_alone_eV_per_Å2": {"F": [1.4, 5.6, 36.5]}}}, "agreement": "At 300 K, 1e20 of these defects per cm³ lower the mean conductivity by 43% in r²SCAN, 45% in HSE06 and 43% in PBEsol. So the methods agree closely on the added resistivity, whose largest value is 1.05 times the smallest. The lowest resonance is at 2.0 THz in r²SCAN, 1.7 THz in HSE06 and 2.1 THz in PBEsol.", "structure": {"host": {"cell_in_Å": {"r²SCAN": {"a": 3.076, "c": 10.071}, "HSE06": {"a": 3.069, "c": 10.048}, "PBEsol": {"a": 3.079, "c": 10.08}}, "sites_in_r²SCAN": [["Si", "2a", 0.0, 0.0, 0.0], ["Si", "2b", 0.3333, 0.6667, 0.25], ["C", "2a", 0.0, 0.0, 0.1874], ["C", "2b", 0.3333, 0.6667, 0.4381]], "starting_structure": "a calculated one from the Alexandria database"}, "the_guest's_place_in_r²SCAN_as_fractions_of_the_cell": [0.932, 0.865, 0.095], "nearby_atoms_in_r²SCAN_in_Å_from_the_guest_with_x_along_a_and_y_in_the_plane_of_a_and_b": [["F", 0.0, 0.0, 0.0], ["C", 0.0, 0.38, 1.45], ["Si", 0.0, 0.35, -1.64], ["C", 0.0, -1.5, -1.76], ["Si", -1.61, -0.56, 1.73], ["Si", 1.61, -0.56, 1.73], ["C", -1.58, 1.27, -1.68], ["C", 1.57, 1.27, -1.68], ["Si", 0.0, 2.23, 1.65], ["C", -1.52, -2.27, 0.93], ["C", 1.52, -2.27, 0.93], ["Si", -1.54, -2.3, -0.98], ["Si", 1.53, -2.3, -0.98], ["C", -3.05, 0.36, 0.94], ["C", 3.05, 0.36, 0.94], ["Si", -3.07, 0.35, -0.97], ["Si", 3.06, 0.35, -0.97]]}, "notes": {"on all the methods": ["These values are for this defect alone, spread at random, with no clusters or precipitates. The higher concentrations may be far more than the crystal can dissolve.", "A charged defect comes with free carriers or with other defects that balance its charge, and their own scattering is left out, as is any heat that carriers conduct. For a shallow dopant, the free carriers can scatter more than the dopant does.", "The charge's pull on the ions is included only within the supercell. In 16 tests in r²SCAN, carrying it on to 11 Å by Coulomb's law typically raised the added resistivity by about 10% (from −4 to +21%), so it's probably a little low here, unless other charges screen that pull. The rates at the lowest frequencies typically rose by half, and at most nearly threefold, while some others fell. In 56 more tests it moved the lowest resonance by over 10% in about a tenth, and at most by a factor of two.", "Spin–orbit coupling is left out.", "In r²SCAN, the added resistivity at 1e20 per cm³ changes by 2.9% without the finest mesh of wavevectors, by relaxation times, and by under 0.1% if the second neighbours' own force constants come from the strain alone.", "The pure crystal's own force constants and scattering rates were calculated once beforehand, in 392 core-hours, which the runs below leave out.", "VASP prints its BRMIX warning once in a charged cell's first, rough run, since that starts from neutral atoms' density. That one is harmless."], "on r²SCAN": ["The guest is held so loosely that it would move by 0.28 Å (root mean square) along its softest direction at 300 K, against 0.04 Å in the pure crystal. Harmonic force constants describe that poorly, so these values are rough.", "Left free, it lost some of the symmetry of r²SCAN's structure in the small supercell, but gained under 1 meV by that. The single k-point lacks that symmetry too and is the likely cause, so it was relaxed again with the symmetry held, and that is the structure used."], "on HSE06": ["The guest is held so loosely that it would move by 0.32 Å (root mean square) along its softest direction at 300 K, against 0.04 Å in the pure crystal. Harmonic force constants describe that poorly, so these values are rough.", "Left free, it lost some of the symmetry of r²SCAN's structure in the small supercell, but gained under 1 meV by that. The single k-point lacks that symmetry too and is the likely cause, so it was relaxed again with the symmetry held, and that is the structure used."], "on PBEsol": ["The guest is held so loosely that it would move by 0.26 Å (root mean square) along its softest direction at 300 K, against 0.05 Å in the pure crystal. Harmonic force constants describe that poorly, so these values are rough.", "Left free, it lost some of the symmetry of r²SCAN's structure in the small supercell, but gained under 1 meV by that. The single k-point lacks that symmetry too and is the likely cause, so it was relaxed again with the symmetry held, and that is the structure used."]}, "run_times": ["r²SCAN relaxation in VASP, 3 runs (73 to 257 atoms): 1,019 to 1,399 s each on 32 vCPUs (Intel Xeon).", "r²SCAN relaxation in VASP (73 atoms): 70 s on 16 vCPUs (AMD EPYC).", "r²SCAN force constants in VASP (73 atoms): 2,061 s on 16 vCPUs (AMD EPYC).", "the change in the force constants, and the supercell's stability, 4 runs: 1 to 2 s each on 4 vCPUs (AMD EPYC, Intel Xeon).", "r²SCAN force constants in VASP, 7 runs (257 atoms): 1,265 to 3,833 s each on 32 vCPUs (AMD EPYC, Intel Xeon).", "the change in the force constants, matched between the supercells, 3 runs: 1 to 2 s each on 4 vCPUs (Intel Xeon).", "the T-matrix, and the Boltzmann equation in phono3py, 3 runs: 228 to 267 s each on 16 vCPUs (Intel Xeon).", "the scattering's phase shifts, for any resonances, 3 runs: 71 to 96 s each on 16 vCPUs (AMD EPYC, Intel Xeon).", "HSE06 relaxation in VASP, 2 runs (73 atoms): 335 to 350 s each on 16 vCPUs (AMD EPYC, Intel Xeon).", "HSE06 force constants in VASP, 2 runs (73 atoms): 1,147 to 2,005 s each on 16 vCPUs (AMD EPYC).", "PBEsol relaxation in VASP, 2 runs (73 atoms): 79 to 104 s each on 16 vCPUs (AMD EPYC).", "PBEsol force constants in VASP (73 atoms): 694 s on 16 vCPUs (AMD EPYC)."]}